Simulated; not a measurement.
{"material": "amorphous SiO₂/largely crystalline HfO₂ with an oxide layer of 75% Gd and 25% Ca", "family": "dipole layers between amorphous silica and largely crystalline hafnia", "design": {"dopant": "Gd", "codopant": "Ca", "share": 25}, "added_cations_1e14_per_cm2": {"Ca": 1.81, "Gd": 5.44}, "method": "Learned potentials made this structure. NEP89 quenched the two films, and PET-MAD relaxed them, and then, with every mass set to 25 u, melted the middle of the stack at 5000 K, held it at 3200 K for 4.5 ps, cooled it to 1400 K in 9 ps and then to 100 K, and relaxed it. r²SCAN in VASP at 420 eV (PAW, Γ point, dipole correction) then relaxed it for up to 12 steps, towards 0.12 eV/Å. Atoms tagged 0 stayed where the potentials put them, and those tagged 2 moved as one body. A threshold shift is the vacuum step of a blank, which is the same stack with a layer of HfO₂, less this stack's. The learned potential is poor for open 4f shells, so it melted Y in place of Gd, and only the DFT relaxation tells the two apart. There Gd is trivalent, with its 4f electrons held in the core, so their levels are left out of the gap. Our DFT code has no PAW file of Eu, Gd or Yb with 4f in the core, so VASP calculated these cells. The undoped ones are our DFT code's.", "check_against_measurements": "This method missed its check: for six elements, differences between mean shifts were 0.32 V off, where 0.25 was allowed and predicting no change gives 0.44. That supports a large change's direction, and not its size. The other quantities are unchecked. No measured shift was compared for Ca. Measured with Gd alone, in other stacks: about −0.35 V from a cap of unknown dose, though +0.11 V without the gate's silicon overlayer (Caraveo-Frescas et al., Applied Physics Letters, 2012).", "limits": "There is no silicon channel, gate metal or fixed charge, and the layer was put at the interface by hand. The potentials have no explicit long-range electrostatics. PET-MAD's energies favour large dipoles more than r²SCAN's do, so it probably exaggerates differences between layers. The slab's free faces can set its gap. The melt's height is fixed by an assumed volume for each oxide, which the added thickness mostly repeats.", "note": "This is one small glass. Its step scatters from glass to glass by 0.6 to 1.2 V, depending on the layer, so only the mean of many is a prediction. A state's shares are of its weight inside VASP's PAW spheres, and another division would give other shares.", "zero_of_the_shifts": "The blank only adds HfO₂ to HfO₂, which should shift nothing, yet its vacuum step lies 0.26 ± 0.05 V from that of the stack with no layer, for an unknown cause. So the zero of these shifts is unsure by about that much, and those from the blank were mostly more negative than the measured ones.", "threshold_shift_of_all_cells_V": {"mean": -0.67, "standard_error": 0.079, "cells": 127, "mean_from_the_stack_with_no_layer": -0.409}, "r2SCAN": {"vacuum_step_hafnia_less_silica_eV": -0.579, "slab_gap_eV": 4.257, "highest_filled_state_shares": {"Si": 0.01, "O": 0.89, "Hf": 0.01, "Ca": 0.0, "Gd": 0.09}, "lowest_empty_state_shares": {"Si": 0.18, "O": 0.36, "Hf": 0.2, "Ca": 0.02, "Gd": 0.24}, "threshold_shift_V": -0.9, "largest_force_left_eV_per_angstrom": 0.154, "dopants": {"Ca": {"effective_coordination_number": 5.97, "oxygen_bond_angstrom": 2.396, "share_of_its_oxygens_on_Si": 0.55, "share_of_its_oxygens_on_Hf": 0.36}, "Gd": {"effective_coordination_number": 5.43, "oxygen_bond_angstrom": 2.303, "share_of_its_oxygens_on_Si": 0.46, "share_of_its_oxygens_on_Hf": 0.54}}, "Si_O_Si_bridges": 43, "oxygens_on_one_Si": 10, "O_O_bonds": 0}, "structure_from_the_learned_potentials": {"cell_angstrom": [10.5, 10.5, 29.0], "elements": "Si O Si O O O O O O Si O O Si O O O Si O O O Si O O O Si O O O O O Si O Si Si Si Si Si Si O O O O O Si Si O O O Si O O Si O Si Si O O Si O Si O O O O Si O O O O O Si O O Hf O O O O O O O O Hf Hf O Hf O O Hf O O O O O O O O O Hf Hf Hf Hf Hf Hf Hf O Hf O O O O O Hf Hf Hf Hf O O O Hf O O O Hf O O O Hf O O O O O Hf Hf O O O O Hf O Hf O O Ca O O Gd O Gd Gd O O O Gd Gd Gd O O O Ca O O", "tags": "0010100110000100011111110000010100001110001101101101011001100100011011102112212211121121212121122212121112211112112122112222112222121221121212211111111111111111111", "positions_angstrom": [[4.132, 8.754, 5.986], [2.688, 8.373, 5.285], [8.601, 8.087, 14.143], [7.721, 10.191, 6.348], [7.025, 7.966, 14.451], [3.812, 10.216, 6.594], [1.936, 1.716, 6.105], [3.848, 3.155, 10.091], [2.578, 9.53, 11.867], [5.612, 3.394, 6.698], [0.353, 2.418, 8.195], [10.269, 0.332, 6.701], [8.254, 7.881, 8.522], [9.496, 2.725, 10.386], [8.756, 3.938, 7.957], [3.432, 5.638, 8.405], [9.342, 2.672, 8.788], [1.977, 1.374, 10.931], [1.221, 4.822, 12.513], [6.515, 3.039, 10.739], [3.157, 8.038, 11.617], [5.258, 5.253, 10.613], [8.069, 1.257, 11.929], [1.414, 6.081, 9.928], [0.407, 1.832, 6.656], [3.043, 1.366, 8.374], [9.001, 9.326, 8.505], [4.945, 4.82, 6.275], [0.233, 7.231, 5.606], [8.763, 8.326, 12.509], [9.237, 6.753, 6.044], [3.259, 7.915, 9.999], [8.638, 3.799, 6.33], [2.546, 6.866, 9.03], [3.883, 5.871, 6.85], [1.753, 7.31, 6.132], [0.974, 5.996, 11.473], [7.046, 2.49, 12.158], [4.414, 0.852, 11.041], [9.83, 2.774, 5.829], [2.514, 5.866, 5.954], [5.71, 3.415, 8.302], [10.234, 2.468, 12.854], [1.431, 0.193, 11.974], [7.04, 8.724, 6.128], [7.587, 3.552, 13.251], [9.004, 9.559, 14.816], [8.46, 1.379, 8.31], [5.33, 3.772, 9.885], [10.394, 0.207, 11.373], [4.424, 7.41, 6.874], [8.428, 7.115, 11.508], [5.634, 8.903, 5.324], [5.53, 5.984, 12.079], [9.624, 1.629, 11.628], [9.16, 6.843, 7.667], [8.917, 5.226, 5.617], [3.319, 1.623, 10.033], [8.0, 7.481, 10.022], [3.354, 1.25, 6.806], [6.888, 8.104, 7.65], [9.809, 6.2, 11.489], [7.098, 3.296, 6.033], [4.581, 2.198, 6.294], [8.854, 0.055, 7.46], [3.394, 1.991, 13.387], [5.848, 1.876, 13.06], [1.863, 7.658, 7.751], [7.165, 6.287, 12.077], [4.837, 10.154, 13.537], [4.469, 0.987, 12.72], [8.114, 7.74, 5.382], [9.086, 1.521, 23.661], [6.789, 1.725, 18.06], [5.2, 5.014, 19.816], [6.277, 1.519, 23.711], [9.087, 5.023, 23.659], [7.933, 8.502, 20.034], [1.347, 3.27, 21.9], [3.842, 8.52, 23.662], [0.128, 6.435, 17.85], [2.627, 10.401, 18.031], [1.364, 1.588, 18.059], [10.381, 10.268, 23.288], [0.012, 5.024, 19.971], [4.092, 3.205, 19.526], [3.837, 1.526, 23.657], [2.738, 4.956, 20.093], [7.714, 1.52, 22.188], [5.797, 8.95, 16.554], [3.878, 6.769, 21.702], [8.044, 3.39, 17.993], [9.093, 8.522, 23.662], [2.713, 8.487, 20.041], [2.714, 6.584, 18.119], [3.834, 5.023, 23.663], [6.276, 5.019, 23.713], [3.872, 3.277, 21.702], [6.624, 5.016, 18.339], [5.131, 6.77, 23.288], [6.702, 8.43, 18.278], [2.466, 5.021, 22.186], [9.358, 3.264, 19.587], [9.364, 6.765, 19.577], [4.068, 6.771, 19.557], [6.597, 3.27, 21.899], [10.384, 6.77, 23.284], [2.687, 3.264, 18.076], [6.537, 1.61, 16.031], [7.954, 5.021, 20.0], [7.964, 1.596, 19.956], [9.123, 3.269, 21.705], [1.45, 4.961, 18.522], [0.351, 10.219, 15.449], [7.714, 5.02, 22.188], [3.827, 10.277, 19.619], [9.126, 10.269, 21.704], [1.028, 5.021, 23.71], [6.748, 5.064, 16.121], [9.254, 10.263, 19.459], [1.027, 1.519, 23.715], [6.283, 8.522, 23.714], [6.6, 10.269, 21.896], [5.127, 3.27, 23.286], [5.164, 8.671, 19.512], [10.388, 8.545, 19.57], [6.602, 6.772, 21.902], [5.134, 10.268, 23.286], [1.35, 10.271, 21.9], [3.877, 10.267, 21.705], [10.479, 1.44, 19.585], [9.127, 6.772, 21.702], [10.466, 10.322, 17.534], [2.47, 8.521, 22.188], [2.463, 1.521, 22.189], [2.725, 1.56, 20.057], [5.468, 3.353, 17.962], [1.353, 6.772, 21.894], [7.995, 6.768, 18.025], [10.377, 3.269, 23.288], [1.176, 1.536, 15.99], [7.719, 8.52, 22.189], [1.034, 8.519, 23.711], [5.281, 5.171, 13.441], [9.258, 5.253, 16.436], [1.18, 0.336, 13.585], [1.257, 8.539, 15.721], [6.49, 10.159, 14.928], [0.169, 3.42, 17.977], [1.501, 6.491, 14.61], [1.433, 8.427, 18.025], [3.409, 6.289, 15.246], [5.447, 6.687, 17.927], [9.479, 6.791, 14.563], [5.381, 6.848, 15.586], [1.496, 2.728, 14.121], [5.969, 3.52, 14.798], [4.544, 7.358, 12.148], [0.5, 4.547, 15.091], [1.842, 7.21, 12.234], [9.512, 4.631, 13.255], [5.197, 1.257, 19.264], [7.691, 10.281, 18.082]]}, "structure_after_r2SCAN": {"cell_angstrom": [10.5, 10.5, 29.0], "elements": "Si O Si O O O O O O Si O O Si O O O Si O O O Si O O O Si O O O O O Si O Si Si Si Si Si Si O O O O O Si Si O O O Si O O Si O Si Si O O Si O Si O O O O Si O O O O O Si O O Hf O O O O O O O O Hf Hf O Hf O O Hf O O O O O O O O O Hf Hf Hf Hf Hf Hf Hf O Hf O O O O O Hf Hf Hf Hf O O O Hf O O O Hf O O O Hf O O O O O Hf Hf O O O O Hf O Hf O O Ca O O Gd O Gd Gd O O O Gd Gd Gd O O O Ca O O", "tags": "0010100110000100011111110000010100001110001101101101011001100100011011102112212211121121212121122212121112211112112122112222112222121221121212211111111111111111111", "positions_angstrom": [[4.132, 8.754, 5.986], [2.688, 8.373, 5.285], [8.386, 8.065, 13.973], [7.721, 10.191, 6.348], [6.815, 7.889, 14.262], [3.812, 10.216, 6.594], [1.936, 1.716, 6.105], [3.754, 3.223, 10.047], [2.351, 9.481, 11.544], [5.612, 3.394, 6.698], [0.353, 2.418, 8.195], [10.269, 0.332, 6.701], [8.254, 7.881, 8.522], [9.43, 2.789, 10.377], [8.756, 3.938, 7.957], [3.432, 5.638, 8.405], [9.342, 2.672, 8.788], [1.869, 1.478, 10.884], [1.059, 4.792, 12.466], [6.315, 2.969, 10.786], [3.157, 8.062, 11.568], [5.278, 5.311, 10.445], [7.97, 1.192, 11.766], [1.411, 6.087, 9.912], [0.407, 1.832, 6.656], [3.043, 1.366, 8.374], [9.001, 9.326, 8.505], [4.945, 4.82, 6.275], [0.233, 7.231, 5.606], [8.587, 8.378, 12.354], [9.237, 6.753, 6.044], [3.346, 7.858, 9.966], [8.638, 3.799, 6.33], [2.546, 6.866, 9.03], [3.883, 5.871, 6.85], [1.753, 7.31, 6.132], [0.954, 6.009, 11.451], [6.9, 2.336, 12.149], [4.258, 0.863, 10.977], [9.83, 2.774, 5.829], [2.514, 5.866, 5.954], [5.71, 3.415, 8.302], [10.07, 2.409, 12.812], [1.31, 0.193, 11.78], [7.04, 8.724, 6.128], [7.331, 3.4, 13.268], [8.788, 9.539, 14.608], [8.46, 1.379, 8.31], [5.265, 3.783, 9.85], [10.287, 0.222, 11.172], [4.424, 7.41, 6.874], [8.388, 7.098, 11.426], [5.634, 8.903, 5.324], [5.528, 5.998, 11.922], [9.51, 1.609, 11.546], [9.16, 6.843, 7.667], [8.917, 5.226, 5.617], [3.221, 1.692, 9.992], [7.879, 7.414, 9.961], [3.354, 1.25, 6.806], [6.888, 8.104, 7.65], [9.809, 6.282, 11.402], [7.098, 3.296, 6.033], [4.581, 2.198, 6.294], [8.854, 0.055, 7.46], [3.468, 2.145, 13.374], [5.809, 1.475, 12.989], [1.863, 7.658, 7.751], [7.192, 6.162, 11.999], [4.33, 10.012, 13.378], [4.282, 0.931, 12.642], [8.114, 7.74, 5.382], [8.535, 1.438, 23.202], [6.282, 1.644, 17.731], [4.645, 4.918, 19.399], [5.726, 1.436, 23.252], [8.536, 4.94, 23.2], [7.379, 8.416, 19.604], [0.796, 3.187, 21.441], [3.291, 8.437, 23.203], [-0.384, 6.369, 17.448], [2.178, 10.323, 17.621], [0.886, 1.493, 17.778], [9.83, 10.185, 22.829], [-0.529, 4.941, 19.515], [3.565, 3.134, 19.09], [3.286, 1.443, 23.198], [2.183, 4.9, 19.632], [7.163, 1.438, 21.729], [5.244, 8.808, 16.168], [3.327, 6.686, 21.244], [7.535, 3.302, 17.618], [8.542, 8.439, 23.203], [2.196, 8.388, 19.6], [2.21, 6.47, 17.607], [3.283, 4.941, 23.204], [5.725, 4.936, 23.254], [3.321, 3.194, 21.243], [6.104, 4.926, 17.962], [4.58, 6.687, 22.829], [6.177, 8.323, 17.874], [1.915, 4.938, 21.727], [8.85, 3.168, 19.177], [8.833, 6.678, 19.156], [3.522, 6.664, 19.103], [6.046, 3.188, 21.44], [9.833, 6.687, 22.825], [2.197, 3.194, 17.648], [6.056, 1.498, 15.762], [7.421, 4.952, 19.586], [7.429, 1.496, 19.542], [8.572, 3.186, 21.246], [0.913, 4.859, 18.058], [0.132, 10.203, 15.137], [7.163, 4.938, 21.729], [3.352, 10.185, 19.193], [8.575, 10.186, 21.245], [0.476, 4.938, 23.25], [6.288, 4.989, 15.828], [8.723, 10.176, 19.042], [0.476, 1.436, 23.256], [5.732, 8.439, 23.255], [6.049, 10.186, 21.437], [4.575, 3.188, 22.827], [4.627, 8.585, 19.075], [9.816, 8.464, 19.177], [6.051, 6.689, 21.442], [4.583, 10.186, 22.827], [0.799, 10.188, 21.441], [3.326, 10.184, 21.246], [9.928, 1.339, 19.236], [8.576, 6.689, 21.243], [10.042, 10.282, 17.171], [1.918, 8.439, 21.729], [1.912, 1.438, 21.73], [2.174, 1.48, 19.606], [4.965, 3.266, 17.549], [0.802, 6.689, 21.435], [7.478, 6.685, 17.616], [9.826, 3.186, 22.829], [0.861, 1.502, 15.719], [7.168, 8.438, 21.73], [0.483, 8.436, 23.252], [5.154, 5.156, 13.206], [8.697, 5.195, 16.064], [1.132, 0.345, 13.38], [1.019, 8.504, 15.384], [6.155, 10.067, 14.685], [-0.318, 3.269, 17.627], [1.284, 6.315, 14.597], [0.931, 8.366, 17.688], [3.164, 5.439, 14.973], [4.942, 6.59, 17.555], [9.24, 6.734, 14.322], [4.978, 6.668, 15.161], [1.381, 2.829, 14.022], [5.345, 3.374, 14.623], [4.589, 7.414, 12.096], [0.136, 4.485, 14.996], [1.922, 7.136, 12.228], [9.244, 4.559, 13.021], [4.661, 1.2, 18.888], [7.169, 10.18, 17.657]]}, "run_times": ["melt and quench of 2 cells with the learned potential PET-MAD, 64 runs (163 atoms): 2,271 to 5,568 s each on 4 vCPUs (AMD EPYC, Intel Xeon).", "r²SCAN relaxation in VASP, 127 runs (163 atoms): 936 to 10,244 s each on 16 vCPUs (AMD EPYC, Intel Xeon).", "HSE06 single point in VASP, 4 runs (163 atoms): 1,462 to 2,427 s each on 16 vCPUs (AMD EPYC, Intel Xeon)."]}